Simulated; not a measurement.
{"formula": "KI", "space_group": "Fm-3m", "property": "sound speeds, the Debye temperature, and rough estimates of the thermal conductivity", "method": {"name": "Christoffel's equation for sound, starting from the crystal as relaxed in PBE", "program": "dft", "run_in": "PBE", "by_quantity": ["Debye temperature, longitudinal speed of sound, transverse speed of sound: PBE, from the elastic constants"], "in_general": "The elastic constants, from strained cells in the ground state's own method, give the speeds and the Debye temperature. Cahill's model gives the conductivity of a glass, and Slack's formula a rough one for the crystal, with no scattering calculated and the anharmonicity guessed from Poisson's ratio. In our test on 51 measured crystals, with r²SCAN's elastic constants, Slack's was typically off by a factor of 2.6, either way. The ground state's own program gives the stresses. Our own scripts fit the elastic constants to them, and apply the published formulas."}, "structure": {"cell": {"a": 7.182}, "sites": [["K", "4a", 0, 0, 0], ["I", "4b", 0.5, 0.5, 0.5]], "relaxed_in": "PBE", "starting_structure": "a measured one from the Crystallography Open Database"}, "values": {"longitudinal_sound_speed_of_a_polycrystal_in_km/s": 2.47, "shear_sound_speed_of_a_polycrystal_in_km/s": 1.38, "Debye_mean_of_the_sound_speeds_in_km/s": 1.5, "highest_sound_speed_in_any_direction_in_km/s": 2.85, "lowest_sound_speed_in_any_direction_in_km/s": 1.12, "acoustic_impedance_of_a_polycrystal_in_MRayl": 7.4, "Debye_temperature_from_the_elastic_constants_in_K": 124, "least_lattice_thermal_conductivity_at_300_K_by_Cahill's_model_in_W/(m_K)": 0.22, "lattice_thermal_conductivity_at_300_K_by_Slack's_formula_in_W/(m_K)": 1.5}, "notes_on_the_results": {"notes": ["Sound, from the elastic constants by the DFT code's PBE: in a polycrystal 2.47 km/s lengthwise and 1.38 in shear, from a bulk modulus of 10.6 GPa, a shear modulus of 5.7 GPa and a density of 2.98 g/cm³. Its acoustic impedance is 7.4 MRayl.", "The three waves' speeds in km/s are 2.85, 1.12 and 1.12 along a. Over all directions they range from 1.12 to 2.85.", "Debye temperature: 124 K, from a mean speed of 1.50 km/s, which is over the single crystal's directions and weights the slowest waves most.", "Cahill's model gives 0.22 W/(m K) at 300 K for the conductivity that its lattice would have as a glass, which is roughly the least that it could have.", "Slack's formula gives 1.5 W/(m K) at 300 K, for 2 atoms in the primitive cell and a Grüneisen parameter of 1.62, which is only guessed from Poisson's ratio, 0.27. No scattering of phonons was calculated."]}, "run_times": {"this_calculation": ["PBE relaxation in a fixed cell for the elastic constants, 2 runs (2 atoms, 6×6×6 k-mesh, 1 step): 4 s each on 4 vCPUs (Intel Xeon)."]}}